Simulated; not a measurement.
{"formula": "CrN", "space_group": "Fm-3m", "property": "the optical frequencies, with the atoms that move in each", "method": {"name": "lattice dynamics at Γ, starting from the crystal as relaxed in MS2", "program": "VASP 6.6.1", "run_in": "MS2", "as_run": ["VASP calculated the vibrations at Γ from displacements in MS2, for the relaxed crystal, in its magnetic order and averaged over that order's domains."], "in_general": "The harmonic frequencies at the zone centre of the primitive cell are calculated in the ground state's own method and magnetic order, for a metal or an insulator. They leave out the longitudinal shift, anharmonicity and the rest of the zone, so they can't show that a crystal is stable. Against 15 or more crystals' measurements, r²SCAN's and HSE06's highest frequency was typically 2 or 3% off, more if soft. Our DFT code gives the force constants, or VASP the forces on displaced atoms, from which our own scripts take them. The scripts impose the crystal's symmetry and the acoustic sum rule, and find the modes."}, "notes": ["VASP calculated the vibrations at Γ from displacements in MS2, for the relaxed crystal, in its magnetic order and averaged over that order's domains."], "structure": {"cell": {"a": 4.133}, "sites": [["Cr", "4a", 0, 0, 0], ["N", "4b", 0.5, 0.5, 0.5]], "relaxed_in": "MS2", "starting_structure": "a measured one from the Crystallography Open Database"}, "values": {"lowest_optical_vibration_at_Γ_in_cm⁻¹": 438, "highest_vibration_at_Γ_without_the_longitudinal_shift_in_cm⁻¹": 438}, "notes_on_the_results": {"notes": ["Optical vibrations at Γ in cm⁻¹: 438 (×3). Its kinetic energy is 79% N and 21% Cr. In a polar crystal these are the transverse frequencies.", "Each element's frequency in cm⁻¹, if one of its atoms moved in every primitive cell, all in step, with the other atoms held, as a root mean square over sites and directions: Cr 202 and N 389. That leaves out the forces between an atom and its own copies, the nearest 2.9 Å away, so an atom that moved alone could be far faster. The root mean square of all the frequencies at Γ, with the three acoustic ones as zero, is 310 cm⁻¹."]}, "run_times": {"this_calculation": ["VASP, MS2 forces in one displaced cell for Γ phonons, 8 runs (8 atoms, 320 k-points, spin-polarised): 3.5 to 6.6 min each on 16 vCPUs, summing to 41 min."]}}